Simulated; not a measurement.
{"formula": "YbNiH3", "space_group": "Pm-3m", "property": "optical response and colour of a metal", "method": {"name": "r²SCAN", "program": "dft", "known_error": "In our tests on 21 metals, its reflectance near 633 nm missed the measured one by 4 percentage points in the median, but by 19 to 28 in copper, TiN and AuAl₂, and in an earlier test by 38 in VN."}, "notes": ["The spectrum is that of independent particles, without local fields or spin–orbit coupling. The free electrons' damping isn't calculated, but taken as 0.1 eV. The transitions between bands are smeared by 0.1 eV, and their lifetimes, which would smooth peaks and dips, are left out.", "A reflectance is a flat surface's at normal incidence, and the colour is that of its mirror reflection in daylight. They and ε are means over polarisations. The film is free-standing and has that mean ε, and the sunlight is AM1.5G. The sphere is far smaller than the wavelength, and a value for a range is a mean over photon energy. The dip is the lowest clear local minimum from 390 to 750 nm, and its place is only rough.", "Correlation, which makes the electrons of a narrow f band heavier, is left out, so the real plasma energies are probably lower. r²SCAN misplaces the f levels of Yb, so the transitions from or to them are unreliable.", "The lowest plasmon is taken as the first energy at which ε₁ rises through zero with an ε₂ under 2, or under 5 if that zero is sharp. The strongest peak of energy loss can lie far higher.", "The remaining notes are on the crystal's structure and ground state.", "r²SCAN binds trivalent Yb too weakly, by about 0.6 eV for each Yb atom beyond its usual error, and divalent YbCl₂ by 0.4, in our tests against measurement. It also puts Yb's filled 4f levels too high, which narrows the gap of a compound of divalent Yb or closes it."], "caution": "The crystal's structure or ground state is in some doubt; see the notes after the results.", "values": {"unscreened_plasma_energy_of_free_electrons_eV": 3.9, "lowest_plasmon_eV": 1.66, "interband_onset_eV": null, "width_of_clear_window_above_plasmon_eV": 0.02, "reflectance_percent": {"450 nm": 34, "550 nm": 29, "633 nm": 22, "650 nm": 20}, "permittivity_at_633_nm": {"ε1": 4.2, "ε2": 4.6}, "dip_in_reflectance": {"wavelength_nm": 720, "reflectance_percent": 9}, "interband_ε2": {"0.5 eV": 103, "0.75 eV": 27, "1 eV": 6.1, "1.25 eV": 2.1, "1.5 eV": 1.0, "2 eV": 4.8, "3 eV": 7.3, "5 eV": 5.0}, "colour_CIELAB": {"L*": 61, "a*": -6, "b*": -8, "C*": 10}, "sunlight_absorbed_by_an_opaque_piece_percent": 47, "daylight_through_a_10_nm_film_percent": 52, "absorption_of_a_small_sphere_in_water_um2_per_um3": {"400 to 700 nm": 19, "700 to 1350 nm": 22}, "mean_interband_ε2_from_800_to_2500_nm": 21}, "structure": {"cell": {"a": 3.487}, "sites": [["Yb", "1a", 0, 0, 0], ["Ni", "1b", 0.5, 0.5, 0.5], ["H", "3c", 0, 0.5, 0.5]], "relaxed_in": "r²SCAN", "starting_structure": "a calculated one from the Materials Project"}, "ground_state": {"method": "r²SCAN", "program": "dft", "energy_above_hull_meV_per_atom": 13, "magnetic_order": "none"}, "notes_on_the_results": {"notes": ["With the transitions between bands, the lowest plasmon lies at 1.66 eV, where the mean ε₁ rises through zero and ε₂, with the free electrons' part, is 1.2.", "Up to 8 eV, the mean ε₂ of the transitions between bands has local peaks of 105 at 0.5 eV and 8.7 at 2.6 eV. It is already over 1 at 0.3 eV, the lowest energy that is looked at, so no onset is given. It stays under 1 from the plasmon up to 1.68 eV, which is a clear window of 0.02 eV, less than the transitions are smeared by.", "Between 0.5 and 5 eV, a small sphere of it in water absorbs with its most prominent peak at 1.55 eV, where its cross-section for each volume is 149 μm² per μm³ and ε is −3.4 + 1.1i. The sphere's plasmon needs ε₁ near −3.5 and a small ε₂.", "The remaining notes are on the crystal's structure and ground state.", "Spin–orbit coupling takes the ground state's density of states at the Fermi level from 0.43 to 1.88 per eV per atom. So large a change may come from a sharp peak, and is then unreliable."]}, "run_times": {"this_property": ["r²SCAN single point with independent-particle optics (5 atoms, 1,372 k-points, 26 empty bands): 3.1 min on 4 vCPUs (AMD EPYC)."]}}